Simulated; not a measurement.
{"formula": "Fe2TiO5", "space_group": "C2/c", "property": "orbital make-up of the electronic states", "method": {"name": "r²SCAN+U (U = 2.5 eV on Fe and 1.4 eV on Ti), with Löwdin's projections of the states", "program": "our DFT code", "known_error": "In our tests on eleven compounds of Cr to Ni, VASP's U, which acts on other orbitals than our DFT code's, gave the d states 1 to 9 points more of the valence edge, in one made the lowest empty state another band's, and moved the d states' centre up by up to 0.4 eV and the anion's p down by up to 0.6 in the five where those were compared, while another choice of orbitals often changes a share by 10 to 60% of itself."}, "notes": ["Our DFT code projects the states on free atoms' orbitals, made orthogonal by Löwdin's method, and our own script averages over energy, so counts and shares are approximate.", "A shell's centre is the mean energy of the middle 80% of its filled states, over all its element's atoms, and its marks are the means around their 10% and 90% points. Its count includes its share of the bonds, so a formally empty shell has one too.", "What a shell has below the lowest energy that is counted, as in the 2s bands of N, O and F, is left out, so its count can be short.", "Energies are from the valence-band top, and states are counted down to −12 eV. A shell may have gaps between its marks, so its centre is a mean and needn't be a level. Weight in a distant band can pull a mark far out, and the centre too.", "The U lowers the filled states of the shell that it acts on and raises the empty ones, so these figures depend on its size.", "The shares of the highest filled and the lowest empty state are means over any states that are degenerate with them. Those within 0.3 eV can differ, since a flatter band nearby can outweigh that state.", "The rest of the states lies in shells that aren't named, such as most elements' outer s, or in no orbital, as between the atoms. Most metals' empty p shells aren't projected on, so their neighbours' counts and shares take in part of that weight.", "The remaining notes are on the crystal's structure and ground state.", "A real form can lie above another if it is made at high pressure or temperature. DFT can also misrank two forms, as r²SCAN puts rutile above anatase, and hcp Co above bcc.", "In our tests on oxides, the gap in r²SCAN with a U missed measured ones by 0.5 eV on average, and was about as often too wide as too narrow.", "r²SCAN+U can choose the wrong magnetic order, or give one to a crystal that really has none."], "values": {"filled_shells": {"Fe 3d": {"electrons_per_atom": 5.7, "centre_eV": -5.44, "lower_mark_eV": -6.7, "upper_mark_eV": -1.5}, "Ti 3d": {"electrons_per_atom": 1.9, "centre_eV": -3.47, "lower_mark_eV": -5.6, "upper_mark_eV": -1.2}, "O 2p": {"electrons_per_atom": 5.1, "centre_eV": -2.69, "lower_mark_eV": -5.5, "upper_mark_eV": -0.6}}, "shares_within_0.3_eV_of_the_valence_band_top_percent": {"O 2p": 80, "Fe 3d": 16, "Ti 3d": 2, "the rest": 2}, "shares_within_0.3_eV_of_the_conduction_band_bottom_percent": {"Fe 3d": 66, "Ti 3d": 24, "O 2p": 8, "the rest": 2}, "shares_of_the_highest_filled_state_percent": {"O 2p": 82, "Fe 3d": 15, "Ti 3d": 1, "the rest": 2}, "shares_of_the_lowest_empty_state_percent": {"Fe 3d": 61, "Ti 3d": 30, "O 2p": 8, "the rest": 1}}, "structure": {"cell": {"a": 10.143, "b": 5.028, "c": 7.053, "beta": 111.07}, "sites": [["Fe", "8f", 0.1353, 0.4954, 0.2282], ["Ti", "4a", 0, 0, 0], ["O", "4e", 0, 0.8135, 0.25], ["O", "8f", 0.0823, 0.3333, 0.4505], ["O", "8f", 0.1849, 0.1523, 0.1503]], "relaxed_in": "r²SCAN+U (U = 2.5 eV on Fe and 1.4 eV on Ti)", "starting_structure": "a calculated one from the Materials Project"}, "ground_state": {"method": "r²SCAN+U", "program": "our DFT code", "energy_above_hull_meV_per_atom": 32, "magnetic_order": "antiferromagnetic"}, "notes_on_the_results": {"notes": ["The remaining notes are on the crystal's structure and ground state.", "Another structure of this formula, one from the Materials Project in space group Cmc2_1, lies 13 meV per atom below the crystal."]}, "run_times": {"this_property": ["Our DFT code, r²SCAN+U single point with density of states (32 atoms, 60 k-points, 594-point k-mesh for the density of states, spin-polarised): 2.5 min on 16 vCPUs (AMD EPYC)."]}}